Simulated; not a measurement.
{"step": "Ru(CH2CHCHCH2)(PhEt)* → Ru(cyclo[C(CH2CH2)CHCHCHCHCH])(CH2CHCHCH2)* + H*", "covered_by": "PhEt*, 2 in the cell, or 1.2 a nm²", "abbreviations": {"PhEt": "ethylbenzene, C8H10"}, "face": "Ru(10-15)", "about": "Part of a network of reactions for the thermal atomic layer deposition of Ru on itself. The slab was cut from the crystal at rev-vdW-DF2's lattice (a = 2.711, c = 4.276 Å), and is 7.2 Å thick, with its lowest 50% of atoms held. It has narrow (0001) terraces, between steps of both close-packed sorts. In rev-vdW-DF2's tests of this slab with Cl, CO and an adatom, a finer k-mesh than the energies' moved an energy of adsorption by up to 0.01 eV (0.6%), a wider cell (where the site was the same) by 0.01 eV (0.6%), and more held layers by 0.13 eV (7.0%), where the percentages are of those energies' mean size.", "method": "Plane-wave PAW DFT in our DFT code. rev-vdW-DF2 made the structures and vibrations, from starts that learned potentials proposed, and r²SCAN+rVV10, optB88-vdW and RPBE are single points on those structures. optB88-vdW is close kin to rev-vdW-DF2, so their agreement shows little. RPBE has no dispersion, so it binds large fragments too weakly, to the slab and to each other. A star marks what is adsorbed. Energies are electronic, with no zero-point energy unless they say so. PET-MAD ran with D3 dispersion. The slab is Ru100, with its lowest 50 atoms held, in a cell of 1.69 nm² by 25 Å, with a dipole correction. Its k-mesh is 2×2 shifted for structures and 2×2 shifted for energies, which are extrapolated from a Gaussian smearing of 0.2 eV. Each energy had a search for lower electronic states. rev-vdW-DF2's also tested for a magnet, and the other methods have spin only where it found one. In a bond or a structure the slab's atoms are marked (s) and the layer's (l), and z is from the slab's highest atom under the layer alone. Atoms count as bonded within 1.22 times the sum of their covalent radii plus 0.1 Å, and hollows of different stacking aren't told apart. Wavenumbers are with the slab held still, so by the reduced mass the stretch of a bond to one of its atoms is too low, by up to about half where that atom is much the lighter. The layer is held still too, so the stretch of a heavy atom's bond to one of its light atoms can be several times too low. The layer's copies are spectators, and whatever the equation names is added to them. Every structure has that same count, which stay whole on the slab but are arranged anew, and its energy is taken against the layer alone, as its own search arranged it, which needn't be the lowest way. What is added can squeeze the spectators into the rest of a small cell, which can cost more than on a wide face at this coverage. Only a metal atom that is added, bare or in a complex, may bond to spectators, and not if one of its ligands is their like. Any other bond to one counts as another species, and so as another step. Whether such a layer would form, or last at a process's temperature, isn't tested here. Each reactant and product is at its lowest found, in a cell of its own with the whole layer. But Ru(CH2CHCHCH2)(PhEt)* was sought by landing the free molecule, so a lower form may lie behind a barrier. A path may pass through such a form, and the values still count from the given one.", "the_layer_alone_in_rev-vdW-DF2": {"copies_by_their_bonds": {"C to 1 Ru (×5)": 2}}, "search": "The learned potential PET-MAD began 18 scans and 40 guesses with the bonds half made, tried tops in 128 further arrangements of the spectators, and refined the lowest. DFT tried 2 of its lowest paths, and a lower one may exist. Moves between sites, of the spectators too, are taken to be faster than the step.", "known_errors": ["Against 15 barriers of small molecules on Ru, Rh, Ir and NiAl, derived from measurements (three are those of functionals that match molecular beams, one of them RPBE), the mean absolute error was 0.41 eV (46% of the mean size) in rev-vdW-DF2, 0.50 (55%) in r²SCAN+rVV10, 0.35 (39%) in optB88-vdW and 0.16 (18%) in RPBE. On average rev-vdW-DF2 put the 7 from the gas 0.56 eV (77%) too low, the 5 splittings on the surface 0.29 eV (31%) too low and the 3 recombinations 0.28 eV (22%) too high. In rev-vdW-DF2, 29 differences between them of over 0.2 eV (0.87 on average) were 58% off, and 86% had the right sign. So rev-vdW-DF2 missed our pass mark (0.2 eV and 25%, with differences under 50% off and 85% right in sign). RPBE met it. Trends between faces are barely tested. No measured case had a halogen, a precursor or a large ligand, or was on Mo or a silicide.", "In all 26 whole reactions that were checked against tabulated enthalpies (of metal halides, carbonyls and RuO₄), all four methods put the way from the gaseous precursor to the film too far uphill, by a mean 1.6 to 1.9 eV a molecule (47% to 57% of the mean size). Their spread doesn't show this error, and how it's shared among the steps is unknown.", "That check is of clean faces. Among spectators only two values were checked, water's binding among O on Ru and CO's barrier to burning among O on Rh (with 0.44 of a layer, against the measured 0.5), and the mean absolute error was 0.18 eV (20% of the mean size) in rev-vdW-DF2, 0.33 (37%) in r²SCAN+rVV10, 0.18 (21%) in optB88-vdW and 0.27 (30%) in RPBE. These are too few for a pass.", "A lower arrangement may exist. A fragment that is no step's reactant has seldom had such a start.", "Of 161 random states and tops on covered faces, a search twice as long from another seed found one lower by over 0.1 eV for 29 (18%), by 1.12 eV at most, and only a higher one for 25. It found one for 1 of the 2 that had none.", "In 14 random cases with no spin in the narrower cells, VASP's r²SCAN+rVV10 gave the saddles' heights over their two ends within 0.008 eV of this program's on average (1.0% of their mean size), and 0.04 eV at worst."], "outcome": "The top is a saddle that was converged on DFT's forces, with a negative curvature along its mode. DFT relaxations from its two sides gave the structures before and after it. Those could stop at 0.05 eV/Å, so either may be a shelf and no true minimum.", "top_above_the_reactants_eV": {"covered": {"rev-vdW-DF2": 0.96, "r²SCAN+rVV10": 0.91, "optB88-vdW": 1.08, "RPBE": 1.61, "range": "0.70 eV, 61% of their mean size (0.17 eV without RPBE)"}}, "top_above_the_free_molecule_eV": {"covered": {"rev-vdW-DF2": -4.01, "r²SCAN+rVV10": -4.56, "optB88-vdW": -3.78, "RPBE": 0.0, "range": "4.56 eV, 148% of their mean size (0.78 eV without RPBE)", "signs": "too near zero to tell"}, "clean": {"rev-vdW-DF2": -4.57, "r²SCAN+rVV10": -5.1, "optB88-vdW": -4.42, "RPBE": -1.56}}, "rise_of_the_top_from_the_clean_face_eV": {"rev-vdW-DF2": 0.56, "r²SCAN+rVV10": 0.54, "optB88-vdW": 0.64, "RPBE": 1.56, "range": "1.02 eV, 124% of their mean size (0.10 eV without RPBE)", "signs": "agree"}, "entrance": "PET-MAD pressed the molecule through the layer onto the slab and lifted it off in several ways, and DFT relaxed only the highest point of the lowest one or two, with the height of its centre held and springs that keep its bonds from stretching far, which can raise it. A point whose layer then moved by over 0.8 Å is passed over, so the easiest way in may be lower. It lay 5.2 Å from the slab, and at -0.34 eV against the free molecule in rev-vdW-DF2. So no clear barrier over the gas was seen, but the potential may hide one further in. The layer moved by up to 0.5 Å in that relaxation, so a point further in may lie higher.", "rates": {"about": "By transition-state theory, at kT/h over the highest in free energy of the top and the two sides, with no tunnelling, diffusion or count of equivalent paths. Where two fragments meet, a constant is per site, and is to be multiplied by both coverages. The adsorbate's atoms vibrate harmonically on a rigid slab, with imaginary modes and those under 50 cm⁻¹ raised to that, which understates the entropy of what is loosely bound. They leave out the layer's own vibrations and the entropy of its arrangements. The products apart have no energy here, so no rise to them is counted.", "°C": [200, 300, 400], "forward": {"rev-vdW-DF2_zero_point_change_to_the_top_eV": -0.12, "rev-vdW-DF2_prefactor_over_the_top_at_300_°C_per_s": "4.1e+11", "log10_rate_constant_per_s": {"rev-vdW-DF2": [2.7, 4.2, 5.4], "r²SCAN+rVV10": [3.3, 4.7, 5.8], "optB88-vdW": [1.4, 3.2, 4.5], "RPBE": [-4.2, -1.4, 0.5], "range": [7.5, 6.1, 5.3], "range_without_RPBE": [1.9, 1.5, 1.3]}}, "from_the_gas": {"about": "Of an ideal gas that is trapped at every collision, and then either leaves or takes this step, on 15 sites a nm². It assumes a free way to where the path begins, which may be a ready hole in the layer, so the real chance may be orders of magnitude lower.", "collisions_per_site_and_s_at_10_Pa": [5000.0, 4500.0, 4200.0], "log10_chance_per_collision_if_the_way_in_is_free": {"rev-vdW-DF2": [0.0, 0.0, 0.0], "r²SCAN+rVV10": [0.0, 0.0, 0.0], "optB88-vdW": [0.0, 0.0, 0.0], "RPBE": [-4.8, -5.2, -5.4], "range": [4.8, 5.2, 5.4], "range_without_RPBE": [0.0, 0.0, 0.0]}}}, "in_rev-vdW-DF2": {"apart": {"Ru(CH2CHCHCH2)(PhEt)*": "Ru to 5 Ru; C to 1 Ru (×7); C to 2 Ru"}, "along_the_path": {"before": {"eV_against_the_top_on_the_structures_mesh": -0.68, "parting_C12–H13_Å": 1.12, "bonded": "Ru to 5 Ru; C to 1 Ru (×7); C to 2 Ru"}, "top": {"eV_against_the_top_on_the_structures_mesh": 0.0, "parting_C12–H13_Å": 1.55, "bonded": "Ru to 5 Ru; C to 1 Ru (×8); C to 2 Ru; H to 1 Ru (×2)"}, "after": {"eV_against_the_top_on_the_structures_mesh": -0.68, "parting_C12–H13_Å": 2.67, "bonded": "Ru to 5 Ru; C to 1 Ru (×8); C to 2 Ru; H to 2 Ru"}}, "at_the_top": {"bonds_to_the_slab_Å": {"Ru1–Ru(s)": [2.47, 2.59, 2.6, 2.67, 2.74], "C2–Ru(s)": [2.13], "C5–Ru(s)": [2.4, 2.44], "H6–Ru(s)": [2.01], "C7–Ru(s)": [2.25], "C12–Ru(s)": [2.22], "H13–Ru(s)": [1.75], "C19–Ru(s)": [2.23], "C20–Ru(s)": [2.19], "C22–Ru(s)": [2.28], "C24–Ru(s)": [2.31], "C26–Ru(s)": [2.26]}, "own_bonds_Å": {"C2–C5": 1.44, "C5–C7": 1.45, "Ru1–C9": 2.17, "C7–C9": 1.48, "C12–C16": 1.51, "C16–C19": 1.5, "C19–C20": 1.43, "C20–C22": 1.47, "C22–C24": 1.45, "C24–C26": 1.43, "Ru1–C28": 2.22, "C19–C28": 1.45, "C26–C28": 1.45}, "bader_charge_e": -1.0, "bader_charges_e": {"Ru1": 0.24, "C2": -0.16, "C5": -0.16, "C7": -0.1, "C9": -0.17, "C12": -0.16, "C16": 0.06, "C19": -0.1, "C20": -0.13, "C22": -0.11, "C24": -0.11, "C26": -0.11, "C28": -0.11}, "work_function_eV": {"the_layer_alone": 3.91, "with_it": 3.58}, "wavenumbers_cm-1": "1048i 81 117 127 137 154 165 174 188 196 197 234 271 284 315 322 328 347 355 417 443 453 462 476 504 517 536 545 602 608 647 692 719 728 762 783 806 819 840 847 868 874 899 953 961 965 975 1021 1030 1055 1075 1094 1117 1127 1139 1148 1155 1212 1247 1295 1315 1324 1352 1365 1380 1383 1388 1396 1410 1414 1429 1532 2528 2838 2866 2898 2909 2966 2985 2994 3019 3020 3030 3038 3041 3075 3144", "to_the_nearest_spectators_Å": ["H14–H(l) 1.63", "H17–H(l) 2.27"], "structure_Å": "Ru1 0.00 0.00 0.60; C2 -3.01 -3.35 2.12; H3 -3.05 -2.40 2.66; H4 -3.68 -4.12 2.52; C5 -1.74 -3.82 1.65; H6 -1.51 -4.92 1.81; C7 -0.55 -3.00 1.49; H8 0.38 -3.55 1.61; C9 -0.51 -1.60 1.97; H10 0.29 -1.51 2.73; H11 -1.46 -1.27 2.43; C12 -0.80 4.08 1.88; H13 -1.38 3.78 0.48; H14 -1.81 4.30 2.24; H15 -0.16 4.93 2.19; C16 -0.37 2.79 2.52; H17 -1.13 2.01 2.34; H18 -0.35 2.93 3.63; C19 0.95 2.22 2.07; C20 2.08 3.04 1.72; H21 2.04 4.11 1.90; C22 3.39 2.45 1.43; H23 4.26 3.09 1.61; C24 3.53 1.03 1.68; H25 4.55 0.65 1.80; C26 2.44 0.25 2.15; H27 2.65 -0.67 2.68; C28 1.12 0.80 2.34; H29 0.54 0.42 3.20; Ru(s) -0.82 1.31 -1.48; Ru(s) 0.55 -1.16 -1.51; Ru(s) -2.12 -0.97 -0.70; Ru(s) 1.14 2.37 -0.15; Ru(s) 2.50 -0.02 -0.09; Ru(s) -3.41 -3.20 0.03; Ru(s) -2.05 -5.58 -0.01; Ru(s) -0.81 -3.33 -0.72; Ru(s) -0.04 4.76 -0.09; Ru(s) 3.69 2.24 -0.82; H(l) -2.45 5.79 2.08; H(l) -3.23 2.47 1.61"}}, "doubts": ["Some of these results are doubtful; see the notes after them."], "notes_on_the_results": {"doubts": ["Ru(CH2CHCHCH2)(PhEt)* has a ring that lies on the surface, and holds its Ru by only one carbon, so it's well on the way to splitting.", "Ru(CH2CHCHCH2)(PhEt)* on the clean face has a ring that lies on the slab, and holds its Ru by only one carbon, so it's well on the way to splitting."]}, "run_times": ["a search for a fragment's layers with the learned potential PET-MAD (190 atoms): 4,506 s on 16 vCPUs (AMD EPYC).", "anneals by molecular dynamics, and relaxations with a learned potential, and not DFT (136 atoms): 120 s on one shared H100.", "relaxations with a learned potential, and not DFT (136 atoms): 1 s on one shared H100.", "rev-vdW-DF2 relaxation of a slab in our DFT code, 4 runs (136 atoms): 433 to 1,230 s each on 16 vCPUs (AMD EPYC).", "rev-vdW-DF2 single point on a slab in our DFT code, with a search for lower electronic states, 4 runs (136 to 165 atoms): 95 to 757 s each on 16 vCPUs (AMD EPYC, Intel Xeon).", "a search for a fragment's poses with the learned potential PET-MAD (129 atoms): 3,362 s on 16 vCPUs (Intel Xeon).", "a search for a step's saddles with the learned potential PET-MAD, 2 runs (129 to 165 atoms): 2,306 to 4,706 s each on 16 vCPUs (AMD EPYC, Intel Xeon).", "a search for a fragment's poses among spectators with the learned potential PET-MAD (165 atoms): 4,113 s on 16 vCPUs (Intel Xeon).", "rev-vdW-DF2 search for a saddle and its ends in our DFT code, with the learned potential PET-MAD choosing the steps (165 atoms): 3,117 s on 16 vCPUs (Intel Xeon).", "r²SCAN+rVV10 single point on a slab in our DFT code, with a search for lower electronic states, 2 runs (136 to 165 atoms): 342 to 467 s each on 16 vCPUs (AMD EPYC, Intel Xeon).", "optB88-vdW single point on a slab in our DFT code, with a search for lower electronic states, 2 runs (136 to 165 atoms): 86 to 88 s each on 16 vCPUs (AMD EPYC).", "RPBE single point on a slab in our DFT code, with a search for lower electronic states, 2 runs (136 to 165 atoms): 131 to 168 s each on 16 vCPUs (Intel Xeon).", "rev-vdW-DF2 force constants of an adsorbate by finite differences in our DFT code, 5 runs (165 atoms): 1,478 to 3,368 s each on 16 vCPUs (AMD EPYC, Intel Xeon)."]}